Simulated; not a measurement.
{"formula": "LaAuS2", "space_group": "C2/m", "property": "band gap under pressure", "method": {"name": "r²SCAN+rVV10, from cells of slightly less and more volume with the shape and atoms relaxed, at 0 K", "program": "dft", "known_error": "In our tests of r²SCAN on nine mostly stiff crystals without moments, the gap's dE/d ln V was on average 1.0 eV from the measured one and its dE/dP 7 meV per GPa, though a soft crystal's error per GPa can be many times that."}, "notes": ["The slopes leave out spin–orbit coupling, which can change them.", "The remaining notes are on the crystal's structure and ground state.", "The gap in r²SCAN+rVV10 is typically 20 to 30% too narrow, by our tests."], "caution": "Some of these results are doubtful; see the notes after them.", "values": {"gap_slope_with_pressure_meV_per_GPa": null, "gap_slope_with_log_volume_eV": null, "least_direct_gap_slope_with_log_volume_eV": null, "hydrostatic_bulk_modulus_GPa": 30.4}, "structure": {"cell": {"a": 7.478, "b": 4.568, "c": 6.902, "beta": 111.32}, "sites": [["La", "2a", 0, 0, 0], ["Au", "2c", 0, 0, 0.5], ["S", "4i", 0.2761, 0, 0.7888]], "relaxed_in": "r²SCAN+rVV10", "starting_structure": "a calculated one from the Alexandria database"}, "ground_state": {"method": "r²SCAN+rVV10", "program": "dft", "energy_above_hull_meV_per_atom": 141, "band_gap_eV": 1.64, "band_gap_with_spin_orbit_eV": 1.57, "magnetic_order": "none"}, "notes_on_the_results": {"notes": ["With 2% less and more volume (steps of 0.02 in ln V), and the shape and atoms relaxed, the pressure changes by +0.65 and −0.57 GPa, which is a bulk modulus of 30.4 GPa. Each 1% of volume changes a by 0.26%, b by 0.26% and c by 0.75%, and the angles too.", "The r²SCAN+rVV10 gap changes by −82 meV when squeezed and by +95 meV when stretched. Those make no single slope. The squeezed side alone gives a dE/d ln V of 4.08 eV and the stretched side 4.75, and neither counts as a result.", "The least direct gap changes by −82 meV when squeezed and by +97 meV when stretched. Those make no single slope. The squeezed side alone gives a dE/d ln V of 4.12 eV and the stretched side 4.84, and neither counts as a result.", "The remaining notes are on the crystal's structure and ground state.", "Another structure of this formula, one from Alexandria in space group Pnnm, lies 83 meV per atom below the crystal."]}, "run_times": {"this_property": ["r²SCAN+rVV10 relaxation in a fixed cell, 7 runs (4 atoms, 405 k-points): from 7 s (3 steps) to 18 s (4 steps) on 16 vCPUs (Intel Xeon), summing to 82 s.", "r²SCAN+rVV10 single point with band energies, 3 runs (4 atoms, bands at 79 k-points): from 7 s (75 k-points) to 11 s (84 k-points) on 4 vCPUs (Intel Xeon), summing to 26 s.", "Together these used 24 vCPU-minutes."]}}